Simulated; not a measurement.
{"formula": "Sc2OBr3", "space_group": "C2/m", "property": "refractive index and optical absorption", "method": {"name": "r²SCAN+rVV10 by independent particles, moved to HSE06's gap, without excitons, local fields, phonons or spin–orbit coupling", "program": "dft", "known_error": "In our tests on 54 crystals with direct gaps over 1.2 eV, it missed the refractive index measured below the gap by 3% on average, while Abbe numbers were about a quarter too high, and absorption near the edge was often only half the measured."}, "notes": ["Local fields would lower the index and the absorption most for light polarised perpendicular to its chains.", "The onsets share the error of HSE06's gap. In our tests on 150 semiconductors to which it gave 1 to 4 eV, HSE06 missed the measured gap by 0.3 eV on average, and was up to about 1 eV too narrow in ionic ones.", "Coordinates of k are in the reciprocal axes of the conventional cell."], "caution": "Some of these results are doubtful; see the notes after them.", "structure": {"cell": {"a": 16.911, "b": 3.655, "c": 9.871, "beta": 110.08}, "sites": [["Sc", "4i", 0.0798, 0, 0.4668], ["Sc", "4i", 0.4212, 0, 0.247], ["O", "4i", 0.0471, 0, 0.649], ["Br", "4i", 0.1418, 0, 0.9657], ["Br", "4i", 0.2992, 0, 0.3686], ["Br", "4i", 0.4178, 0, 0.7452]], "relaxed_in": "r²SCAN+rVV10", "starting_structure": "a calculated one from the Alexandria database"}, "values": {"refractive_index_at_long_wavelengths": 2.36, "electronic_permittivity": 5.59, "refractive_index_at_589_nm": 2.26, "refractive_index_at_589_nm_by_polarisation": {"at 10° from a": 1.08, "along b": 2.62, "nearly perpendicular to the ab plane": 3.09}, "birefringence_at_long_wavelengths": 0.098, "birefringence_at_589_nm": 2.012, "abbe_number": null, "onset_of_direct_absorption_at_1_per_μm_eV": 1.32, "onset_above_band_gap_eV": 0.27, "onset_of_direct_absorption_at_10_per_μm_eV": 1.72, "direct_absorption_at_589_nm_per_μm": 7.6, "efficiency_of_an_ideal_solar_cell_0.5_μm_thick_by_direct_absorption_percent": 23.6}, "ground_state": {"method": "r²SCAN+rVV10", "program": "dft", "energy_above_hull_meV_per_atom": 6, "magnetic_order": "none"}, "notes_on_the_results": {"notes": ["Every transition is moved up by 0.56 eV, which makes the least direct gap 1.32 eV, as in HSE06. The band gap in HSE06 is 1.05 eV, and without phonons nothing is absorbed between the two.", "The transition across r²SCAN+rVV10's least direct gap, at the zone-boundary point k = (0.5, 0.5, 0), is weak: its Kane energy 2|p|²/m is 0.02 eV, as a mean over polarisations. The first transition at that point whose mean Kane energy is 1 eV or more lies 1.66 eV higher.", "Some polarisation reaches 1 per μm at 1.32 eV, and at 1.82 eV all of them do, a spread of 0.50 eV. The first polarisation lies at 17° from a and the last along b, 90° apart.", "Up to 8 eV, the mean ε₂, smoothed by 0.1 eV, has 5 peaks, of which the lowest in energy and the most prominent are 4.0 at 1.8 eV, 7.6 at 2.8 eV, 0.93 at 4.4 eV and 6.3 at 7.5 eV.", "Light of 589 nm lies above the direct gap, so the index there is the real part of a complex one, which we haven't tested and which can change fast with the wavelength. The mean index rises by 0.2459 from 656 to 486 nm, for an Abbe number of 5.2, which doesn't count, since the crystal absorbs at or near those wavelengths.", "The mean indices, the absorption, its onsets and the efficiency are from n and k averaged over the three principal polarisations, whose permittivities are the eigenvalues of the complex tensor. The electronic permittivity is the mean of those eigenvalues in the static limit, and so needn't be the mean index squared. At 589 nm the three polarisations have indices of 1.08, 2.62 and 3.09, and coefficients 4πk/λ of 15, 5.6 and 2.0 per μm. The onsets that are given for single polarisations are for linear ones, which needn't be these. Where the polarisations differ much, a real film or powder can be far from their mean, depending on its grains' size and orientation.", "Sunlight (AM1.5G) offers 45.6 mA/cm² above the band gap of 1.05 eV, of which a film 500 nm thick on a mirror, with no reflection at its front, absorbs 34.1 by direct transitions. With only the radiative loss of a perfect absorber with that gap, a film's efficiency would be 23.6%.", "The remaining notes are on the crystal's structure and ground state.", "At its size, the gap in r²SCAN+rVV10 is typically 20 to 40% too narrow, by our tests, and can be under half the real one."]}, "run_times": {"this_property": ["HSE06 single point with band energies (12 atoms, 60 k-points, bands at 4 k-points): 37 s on 16 vCPUs (Intel Xeon).", "r²SCAN+rVV10 single point with independent-particle optics (12 atoms, 120 k-points, 60-point k-mesh for the optics, 123 bands, k·p interpolation between the k-points): 27 s on 16 vCPUs (Intel Xeon).", "r²SCAN+rVV10 single point with independent-particle optics (12 atoms, 120 k-points, 1 k-point for the optics, 39 empty bands): 16 s on 16 vCPUs (Intel Xeon).", "Together these used 21 vCPU-minutes."]}}